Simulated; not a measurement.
{"material": "amorphous Zn₄₀In₂₈Hf₁₈Ge₁₄ oxide", "nominal_atomic_percent": {"Ge": 5.69, "Hf": 7.32, "In": 11.38, "O": 59.35, "Zn": 16.26}, "how_its_cells_were_made": "The learned potential PET-MAD-S 1.6 cooled 6 melts of about 100 atoms (starting temperature 3000 to 3700 K) at 65 to 81 K/ps, with its pressure corrected to DFT's, to 45% of their starting temperature, and then to 300 K in a few ps. VASP, in r²SCAN+rVV10 without spin, then relaxed each glass's atoms and volume at 0 K. Springs kept the hot anions from pairing. So fast a quench leaves more disorder than a real glass has, and the composition may really crystallise or unmix.", "cell": "Number 4 of 6. One cell's values scatter about the glass's.", "atoms_in_the_cell": {"Ge": 6, "Hf": 7, "In": 12, "O": 60, "Zn": 16}, "structure": {"method": "A learned potential's quench, last relaxed in r²SCAN+rVV10 by our DFT code.", "cubic_cell_side_angstrom": 10.78, "positions_angstrom": {"Ge": [[4.99, 2.29, 0.82], [1.06, 1.84, 8.2], [1.29, 4.24, 5.16], [8.77, 5.11, 1.22], [2.74, 7.71, 3.18], [7.23, 8.74, 8.9]], "Hf": [[3.76, 3.77, 7.96], [2.75, 10.28, 5.54], [1.11, 7.34, 6.23], [3.05, 2.09, 3.3], [5.4, 2.56, 5.5], [10.18, 9.94, 7.07], [4.55, 0.64, 8.94]], "In": [[8.17, 4.68, 4.2], [10.6, 7.79, 1.66], [2.09, 2.76, 0.17], [8.19, 1.66, 6.37], [4.48, 8.48, 0.5], [4.88, 6.31, 5.49], [6.06, 9.64, 6.26], [5.01, 4.96, 2.47], [5.62, 10.34, 3.28], [7.77, 2.03, 1.61], [4.02, 8.08, 8.07], [9.71, 4.59, 7.18]], "O": [[7.55, 0.29, 2.64], [5.66, 8.09, 9.57], [3.96, 10.13, 7.35], [9.9, 5.88, 2.36], [3.29, 9.03, 2.16], [4.75, 6.33, 0.88], [10.12, 8.32, 5.83], [6.14, 1.19, 10.62], [8.78, 4.52, 10.37], [3.05, 6.79, 6.73], [4.0, 2.35, 10.1], [8.55, 5.74, 5.9], [6.07, 8.86, 1.85], [1.96, 8.48, 4.54], [0.85, 1.25, 9.84], [1.66, 3.64, 3.55], [2.5, 4.5, 9.42], [6.29, 10.37, 8.44], [0.15, 6.21, 7.8], [5.71, 7.66, 6.82], [8.94, 8.66, 2.46], [0.05, 6.9, 10.52], [6.23, 3.44, 1.35], [1.49, 9.26, 6.87], [5.23, 2.29, 7.63], [0.15, 3.36, 8.45], [8.13, 3.36, 7.71], [5.15, 4.47, 6.47], [8.69, 3.72, 2.41], [1.98, 1.4, 1.71], [9.06, 0.71, 8.01], [10.5, 3.39, 5.48], [0.69, 0.87, 6.82], [3.63, 3.48, 1.56], [4.44, 9.47, 4.73], [2.81, 1.9, 8.07], [3.88, 1.29, 5.07], [4.66, 1.15, 2.23], [7.85, 7.02, 9.03], [2.43, 3.91, 6.4], [8.1, 9.03, 7.31], [7.33, 2.98, 4.94], [2.98, 7.58, 9.81], [10.56, 9.18, 8.89], [0.54, 4.06, 0.55], [0.64, 9.5, 0.71], [3.85, 6.45, 3.69], [1.64, 6.82, 2.15], [4.55, 3.5, 3.96], [6.47, 0.72, 5.53], [7.23, 8.74, 4.57], [1.69, 0.67, 4.23], [9.06, 1.39, 0.11], [8.17, 9.61, 10.17], [6.44, 5.87, 3.85], [5.22, 5.0, 9.1], [3.67, 10.29, 10.35], [7.44, 6.25, 1.24], [0.86, 5.88, 4.87], [9.45, 0.31, 5.24]], "Zn": [[1.29, 8.42, 9.92], [8.71, 9.92, 3.94], [0.9, 4.96, 2.27], [6.47, 6.19, 10.28], [7.15, 7.49, 2.88], [0.75, 5.3, 9.69], [10.23, 10.61, 10.37], [9.92, 2.96, 10.18], [8.26, 7.61, 5.89], [9.69, 7.33, 9.03], [6.58, 4.29, 7.99], [0.17, 1.5, 4.95], [7.75, 9.64, 1.21], [2.29, 10.45, 1.09], [3.63, 5.7, 10.32], [7.72, 0.77, 9.44]]}}, "density": {"method": "The volume that VASP's r²SCAN+rVV10 gave after the learned potential's quench.", "known_error": "It was 4% from the measured density (root mean square) in 45 oxide glasses and dense films.", "g_per_cm3": 6.72}, "thermal_conductivity": {"method": "Calculated by the harmonic theory of Allen and Feldman, in r²SCAN+rVV10 without spin, by our plane-wave PAW DFT code. That relaxed the cell's atoms again at its volume, to 0.003 eV/Å, and found its force constants by perturbation theory, at 500 eV and Γ. They were interpolated to 4×4×4 wavevectors, with the long-ranged forces of the Born charges. A mode's diffusivity sums its couplings to the others by the heat flux, and we gave that sum's delta function a Gaussian's standard deviation of 1 meV, which is four spacings of the lower half of the modes. The modes have Bose–Einstein statistics, and the structure is frozen at every temperature. Anharmonicity, the long free paths of sound waves, any electrons' heat and a film's interfaces are left out.", "known_error": "It usually reads low, and it failed its check on films. For about 55 bulk oxide glasses at room temperature, it gave a median 0.8 of the measured value, and 0.65 to 1.1 for eight in ten. About a quarter of those were measured as diffusivities, which we multiplied by our own heat capacities. For 19 oxide and nitride films the median was 0.8 too, but that range was 0.5 to 1.6, and it predicted the changes between one laboratory's films no better than assuming none. In–Zn and In–Ga–Zn oxides read 0.45 to 0.75, and no oxide of Hf or Zr could be checked. Other temperatures are nearly unchecked, and the cold values can be much lower still, as Si₃N₄'s was at 100 K.", "at_300_k_w_per_m_k": 0.764, "along_x_y_and_z_at_300_k_w_per_m_k": [0.751, 0.809, 0.733], "by_temperature_w_per_m_k": {"100 K": 0.429, "150 K": 0.563, "200 K": 0.656, "250 K": 0.72, "300 K": 0.764, "400 K": 0.819, "500 K": 0.849, "600 K": 0.866}}, "dielectric_response": {"method": "Perturbation theory in r²SCAN+rVV10 by our DFT code, on a shifted 2×2×2 mesh, with the ions' part from the harmonic modes at Γ. One soft mode can dominate that part in a cell.", "known_error": "These weren't themselves checked against measurements. In 356 oxide cells both constants were a median 2% above those of a method in VASP, whose static constant erred by about 25% against measured oxides. That one was 1.6 to 1.8 times too high for five of nine films with much La or Zr, and only 0.4 to 0.6 of the four highest measured constants, those of Nb₂O₅, SrTa₂O₆, LaLuO₃ and a bismuth borate.", "electronic_dielectric_constant": 4.11, "static_dielectric_constant": 17.0, "mean_born_charges_e": {"Ge": 3.48, "Hf": 4.83, "In": 3.27, "O": -2.14, "Zn": 2.17}}, "run_times": ["r²SCAN+rVV10 relaxation, perturbation theory with a field and Allen–Feldman sums in our DFT code (101 atoms): 718 s on 16 vCPUs (AMD EPYC)."]}